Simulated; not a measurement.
{"formula": "Mo2CoRh5", "space_group": "Amm2", "property": "Bader charges", "method": {"name": "r²SCAN, with Bader's analysis of the density", "program": "our DFT code", "known_error": "In our tests on over 100 crystals, our DFT code's and VASP's mean charges of an element differed by 0.01 e in the median, and by about 0.3 e at most, in perchlorates, where our DFT code's match a calculation with all the electrons."}, "notes": ["Sites are numbered by element in the order of the structure's list, and are given only where an element's atoms differ by 0.05 e or more.", "A Bader charge is not an oxidation state: in a salt it's usually smaller, and in an alloy it also counts how the atoms share the space.", "Our own script averages the atoms' charges, and gives any maximum of the density on a bond between two like atoms of a non-metal or metalloid to those atoms.", "Electrons between the atoms, as in an electride, count as an atom's unless the density has a maximum there.", "The remaining notes are on the crystal's structure and ground state.", "r²SCAN puts the magnetic metals Cr, Fe and Co too low in energy beside many of their compounds, so one that has been made can seem unstable, most of all where that element is among its competing phases.", "r²SCAN can give a metal moments that are too large, or that the real one lacks, and can choose the wrong order."], "values": {"mean_charges_e": {"Mo": 0.97, "Co": 0.16, "Rh": -0.42}, "charges_of_unlike_sites_e": {"Rh1": -0.35, "Rh2": -0.44, "Rh3": -0.45}, "mean_basin_volumes_Å3": {"Mo": 12.7, "Co": 10.9, "Rh": 14.7}}, "structure": {"cell": {"a": 4.325, "b": 5.424, "c": 9.357}, "sites": [["Mo", "2a", 0, 0, 0], ["Mo", "2b", 0.5, 0, 0.3384], ["Co", "2a", 0, 0, 0.502], ["Rh", "2b", 0.5, 0, 0.8322], ["Rh", "4d", 0, 0.2504, 0.2534], ["Rh", "4e", 0.5, 0.2473, 0.5802]], "relaxed_in": "r²SCAN", "starting_structure": "a calculated one from the Open Quantum Materials Database"}, "ground_state": {"method": "r²SCAN", "program": "our DFT code", "energy_above_hull_meV_per_atom": 24, "magnetic_order": "antiferromagnetic"}, "run_times": {"this_property": ["Our DFT code, r²SCAN single point with Bader charges (16 atoms, 432 k-points, spin-polarised): 73 s on 16 vCPUs (AMD EPYC)."]}}